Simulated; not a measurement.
{"formula": "Ga2SnBr6", "space_group": "R3", "property": "effective masses", "method": {"name": "r²SCAN+rVV10 without spin–orbit coupling or phonons, as the bare bands' conductivity masses, averaged over each edge's carriers at 300 K", "program": "The DFT code and BoltzTraP2 26.3.1", "known_error": "In our tests against HSE06 with spin–orbit coupling, r²SCAN's mean masses were 8% off for the electrons of 12 semiconductors and 13% off for the holes of nine, which were mostly too light."}, "notes": ["A carrier's mass is the harmonic mean over directions.", "The distance to the next band is the least at one k-point, among the states within 0.1 eV of the edge.", "Spin–orbit coupling on its heavy atoms can change the masses markedly.", "Coordinates of k are in the reciprocal axes of the conventional cell.", "The remaining notes are on the crystal's structure and ground state.", "The gap of a halide in r²SCAN+rVV10 is typically 25 to 35% too narrow, by our tests."], "values": {"electron_mass_mₑ": 0.85, "electron_masses_by_direction_mₑ": {"in the ab plane": 0.68, "along c": 1.7}, "electron_density_of_states_mass_mₑ": 0.85, "effective_density_of_conduction_states_at_300_K_per_cm3": 2e+19, "conduction_bottom_at": "zone-boundary point k = (0, 0, 1.5)", "distance_to_the_next_conduction_band_eV": 0.32, "hole_mass_mₑ": 1.1, "hole_masses_by_direction_mₑ": {"in the ab plane": 2.4, "along c": 0.5}, "hole_density_of_states_mass_mₑ": 1.4, "effective_density_of_valence_states_at_300_K_per_cm3": 4.3e+19, "valence_top_at": "zone-boundary point k = (0, 0, 1.5)", "distance_to_the_next_valence_band_eV": 1.04}, "structure": {"cell": {"a": 6.791, "c": 21.894}, "sites": [["Ga", "3a", 0, 0, 0], ["Ga", "3a", 0, 0, 0.1084], ["Sn", "3a", 0, 0, 0.3872], ["Br", "9b", 0.006, 0.3321, 0.9609], ["Br", "9b", 0.0085, 0.6747, 0.1472]], "relaxed_in": "r²SCAN+rVV10", "starting_structure": "a calculated one from the Alexandria database"}, "ground_state": {"method": "r²SCAN+rVV10", "program": "dft", "energy_above_hull_meV_per_atom": 4, "magnetic_order": "none"}, "run_times": {"this_property": ["r²SCAN+rVV10 single point with band energies (9 atoms, 50 k-points, bands at 35 k-points): 17 s on 4 vCPUs (Intel Xeon).", "r²SCAN+rVV10 single point with band energies, 4 runs (9 atoms, 50 k-points): from 19 s (bands at 231 k-points) to 28 s (bands at 263 k-points) on 16 vCPUs (Intel Xeon), summing to 95 s.", "BoltzTraP2, band interpolation and Boltzmann transport (9 atoms, 4 bands, 493 irreducible k-points): 6 s on 4 vCPUs (AMD EPYC).", "Together these used 27 vCPU-minutes."]}}